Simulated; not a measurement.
{"formula": "YBO3", "space_group": "Cmcm", "property": "Seebeck coefficient against doping and temperature", "of": {"carriers": "electrons"}, "method": {"name": "Boltzmann equation at a constant relaxation time, on HSE06's bands with spin–orbit coupling, as our own script fitted them to its levels and r²SCAN's", "program": "The DFT code and BoltzTraP2 26.3.1", "known_error": "In our only tests with gaps over 1 eV in r²SCAN, on three oxides and TiCoSb, whose gaps reach 2.2 eV, it fell short of all 14 measured coefficients, typically by a third. Our checks add no k-points between the lines that a note describes, so a value can occasionally be off by several times what they show, above all where many bands cross near an edge, as in a supercell."}, "notes": ["Each mass is that of one parabolic band with as many electrons and the same conductivity or Seebeck coefficient.", "The values without an axis are for grains of all orientations side by side.", "While one sign of carrier conducts, the coefficient depends on how the relaxation time changes with energy, and not on its length. The second set of values has scattering in proportion to the density of states, which in doped crystals missed measurements by more, nearly always falling short, and sometimes had the wrong sign.", "Doping only moves the Fermi level in the static crystal's bands, which is crude at 10²¹ per cm³. Phonon drag and polarons are left out, and whether the crystal can be so doped or so heated isn't calculated.", "The remaining notes are on the crystal's structure and ground state.", "The gap in r²SCAN is typically 20 to 30% too narrow, by our tests."], "caution": "Some of these results are doubtful; see the notes after them.", "structure": {"cell": {"a": 11.34, "b": 6.538, "c": 8.821}, "sites": [["Y", "4a", 0, 0, 0], ["Y", "8e", 0.3296, 0, 0], ["B", "4c", 0, 0.4241, 0.25], ["B", "8g", 0.1204, 0.7862, 0.25], ["O", "4c", 0, 0.8818, 0.25], ["O", "8f", 0, 0.3156, 0.1066], ["O", "8g", 0.1085, 0.5568, 0.25], ["O", "16h", 0.1751, 0.1587, 0.6084]], "relaxed_in": "r²SCAN", "starting_structure": "a calculated one from the Materials Project"}, "values": {"net_doping_per_cm3": [1e+18, 1e+19, 1e+20, 1e+21], "seebeck_coefficient_microvolt_per_K": {"300 K": [-653, -455, -257, -79], "600 K": [-726, -528, -330, -145], "900 K": [-775, -577, -379, -189]}, "seebeck_coefficient_with_scattering_by_density_of_states_microvolt_per_K": {"300 K": [-642, -444, -246, -62], "600 K": [-697, -498, -300, -103], "900 K": [-731, -533, -334, -138]}, "seebeck_coefficient_by_axis_microvolt_per_K": {"a": {"300 K": [-672, -474, -279, -113], "600 K": [-772, -573, -376, -189], "900 K": [-821, -623, -425, -230]}, "b": {"300 K": [-647, -448, -250, -64], "600 K": [-708, -509, -311, -121], "900 K": [-751, -553, -355, -165]}, "c": {"300 K": [-656, -458, -260, -84], "600 K": [-732, -533, -336, -151], "900 K": [-780, -582, -384, -194]}}, "conductivity_over_relaxation_time_1e18_per_ohm_m_s": {"300 K": [0.014, 0.14, 1.4, 13], "600 K": [0.013, 0.13, 1.3, 12], "900 K": [0.012, 0.12, 1.2, 11]}, "conductivity_over_relaxation_time_by_axis_1e18_per_ohm_m_s": {"a": {"300 K": [0.0027, 0.028, 0.28, 3.4], "600 K": [0.0034, 0.034, 0.34, 3.9], "900 K": [0.0039, 0.039, 0.39, 4.2]}, "b": {"300 K": [0.017, 0.17, 1.7, 14], "600 K": [0.015, 0.15, 1.4, 12], "900 K": [0.012, 0.12, 1.2, 11]}, "c": {"300 K": [0.022, 0.22, 2.2, 21], "600 K": [0.021, 0.21, 2.1, 21], "900 K": [0.02, 0.2, 2.0, 19]}}, "fermi_level_above_the_conduction_band_bottom_eV": {"300 K": [-0.14, -0.08, -0.02, 0.09], "600 K": [-0.33, -0.21, -0.08, 0.07], "900 K": [-0.53, -0.35, -0.17, 0.04]}, "conductivity_mass_in_electron_masses": {"300 K": [2.0, 2.0, 2.0, 2.2], "600 K": [2.1, 2.1, 2.2, 2.3], "900 K": [2.3, 2.3, 2.4, 2.5]}, "seebeck_mass_in_electron_masses": {"300 K": [3.4, 3.4, 3.3, 2.8], "600 K": [3.0, 3.0, 3.0, 2.9], "900 K": [3.0, 3.0, 2.9, 2.9]}, "highest_power_factor_over_relaxation_time_1e10_W_per_m_K2_s": {"300 K": 11, "600 K": 26, "900 K": 41}, "doping_at_that_power_factor_per_cm3": {"300 K": 3e+20, "600 K": 1e+21, "900 K": 1e+21}, "seebeck_coefficient_at_that_power_factor_microvolt_per_K": {"300 K": -164, "600 K": -148, "900 K": -189}, "gap_of_these_bands_eV": 7.08}, "ground_state": {"method": "r²SCAN", "program": "dft", "energy_above_hull_meV_per_atom": 0, "magnetic_order": "none"}, "notes_on_the_results": {"notes": ["The bands are r²SCAN's, corrected by a fit to HSE06's own levels at 38 k-points. Near the edges the fit misses a point that is left out of it by about 2 meV, on average.", "The bands have a gap of 7.08 eV, against a gap of 5.88 eV in r²SCAN with spin–orbit coupling.", "Within 0.3 eV of their bottom, the conduction bands have minima at the zone-boundary point k = (0.5, 0.5, 0) (one valley), at a point near k = (0.99, 0.21, 0) (2 valleys, 0.19 eV higher) and at a point near k = (1, 0.33, 0) (2 valleys, 0.21 eV higher). Here k is in the reciprocal axes of the conventional cell. Valleys with a barrier of under 15 meV between them count as one. Where two bands cross, the interpolation can make the crossing look like a valley.", "The sums count the calculated bands' states within 1.2 eV of the band edges, with BoltzTraP2's limit on the Fermi function's argument (fd._FD_XMAX) set to 60. For the second set, our script finds the mean squared velocity at each energy in bins of 0.005 meV, on up to eight randomly shifted k-meshes.", "BoltzTraP2 interpolated the bands from 387 k-points that symmetry leaves distinct, and misses further points near the edges by about 1 meV. The crystal's lattice planes lie up to 8.8 Å apart, so each k-point near a band edge was put on a line of 16 across the zone, at right angles to those planes. As a check, the sums were repeated with lines of half as many, and with a Fourier series that is smoother from one line to the next, each time with other random shifts. That changes the given tables of Seebeck coefficients and conductivities by 4% or less, with a coefficient's size taken as at least 86 μV/K and at most 500.", "The highest power factor is sought among the dopings of 10¹⁷ to 10²¹ per cm³ that give the coefficient the carriers' own sign, and leave the Fermi level within 0.5 eV of the gap. At 900 K it is still rising at one of those limits."]}, "run_times": {"this_property": ["r²SCAN+SOC single point with band energies, 10 runs (30 atoms, 36 k-points): from 18 s (bands at 4 k-points) to 1.9 min (bands at 58 k-points) on 16 vCPUs, summing to 10 min.", "Gaussian-process model of a hybrid's correction to the bands, 3 runs: 2 to 4 s each on 4 vCPUs (Intel Xeon), summing to 8 s.", "HSE06+SOC single point with band energies, 5 runs (30 atoms, 18 k-points, bands at 6 k-points, light settings): 1.8 to 2.8 min each on 32 vCPUs (AMD EPYC), summing to 11 min.", "BoltzTraP2, band interpolation and Boltzmann transport, 3 runs (30 atoms, 28 bands): from 36 s (387 irreducible k-points) to 54 s (197 irreducible k-points) on 4 vCPUs (AMD EPYC), summing to 2.3 min.", "BoltzTraP2, band interpolation and search for valleys (30 atoms, 28 bands, 162 irreducible k-points): 4 s on 4 vCPUs (AMD EPYC).", "Together these used 8.6 vCPU-hours."]}}